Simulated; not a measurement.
{"material": "amorphous SiO₂/largely crystalline HfO₂ with an oxide layer of 75% Mg and 25% Zr", "family": "dipole layers between amorphous silica and largely crystalline hafnia", "design": {"dopant": "Zr", "codopant": "Mg", "share": 75}, "added_cations_1e14_per_cm2": {"Mg": 5.44, "Zr": 1.81}, "method": "Learned potentials made this structure. NEP89 quenched the two films, and PET-MAD relaxed them, and then, with every mass set to 25 u, melted the middle of the stack at 5000 K, held it at 3200 K for 4.5 ps, cooled it to 1400 K in 9 ps and then to 100 K, and relaxed it. r²SCAN at 500 eV (PAW, Γ point, dipole correction) then relaxed it for up to 12 steps, towards 0.12 eV/Å. Atoms tagged 0 stayed where the potentials put them, and those tagged 2 moved as one body. The undoped stacks' and crystalline oxides' values were calculated beforehand in the DFT code, with the same PAW files. A threshold shift is the vacuum step of a blank, which is the same stack with a layer of HfO₂, less this stack's.", "check_against_measurements": "This method missed its check: for six elements, differences between mean shifts were 0.32 V off, where 0.25 was allowed and predicting no change gives 0.44. That supports a large change's direction, and not its size. The other quantities are unchecked. No measured shift was compared for Zr.", "limits": "There is no silicon channel, gate metal or fixed charge, and the layer was put at the interface by hand. The potentials have no explicit long-range electrostatics. PET-MAD's energies favour large dipoles more than r²SCAN's do, so it probably exaggerates differences between layers. The slab's free faces can set its gap. The melt's height is fixed by an assumed volume for each oxide, which the added thickness mostly repeats.", "note": "This is one small glass. Its step scatters from glass to glass by 0.6 to 1.2 V, depending on the layer, so only the mean of many is a prediction. A state's shares are as the DFT code divides it among the atoms, and another division would give other shares.", "zero_of_the_shifts": "The blank only adds HfO₂ to HfO₂, which should shift nothing, yet its vacuum step lies 0.26 ± 0.05 V from that of the stack with no layer, for an unknown cause. So the zero of these shifts is unsure by about that much, and those from the blank were mostly more negative than the measured ones. This layer's mean shift is negative from the blank and positive from the stack with no layer, so the calculation doesn't show which way it moves a threshold.", "threshold_shift_of_all_cells_V": {"mean": -0.155, "standard_error": 0.074, "cells": 128, "mean_from_the_stack_with_no_layer": 0.11}, "r2SCAN": {"vacuum_step_hafnia_less_silica_eV": -1.222, "slab_gap_eV": 3.828, "highest_filled_state_shares": {"Si": 0.05, "O": 0.94, "Hf": 0.0, "Mg": 0.01, "Zr": 0.0}, "lowest_empty_state_shares": {"Si": 0.01, "O": 0.39, "Hf": 0.59, "Mg": 0.0, "Zr": 0.01}, "threshold_shift_V": -0.61, "largest_force_left_eV_per_angstrom": 0.089, "dopants": {"Mg": {"effective_coordination_number": 4.17, "oxygen_bond_angstrom": 2.024, "share_of_its_oxygens_on_Si": 0.74, "share_of_its_oxygens_on_Hf": 0.39}, "Zr": {"effective_coordination_number": 5.35, "oxygen_bond_angstrom": 2.091, "share_of_its_oxygens_on_Si": 0.27, "share_of_its_oxygens_on_Hf": 0.82}}, "Si_O_Si_bridges": 39, "oxygens_on_one_Si": 18, "O_O_bonds": 0}, "structure_from_the_learned_potentials": {"cell_angstrom": [10.5, 10.5, 28.0], "elements": "Si O O O O Si O Si O O O O O O O O Si O O O O Si Si O Si Si Si Si O O O O O O O O O Si O O O Si Si O O O Si O Si Si Si Si O O Si O O O O O O O Si Si O O Si Si O Si O O Hf O O O Hf O O Hf O Hf Hf Hf O O O Hf Hf Hf O O O O O O O O O O O Hf O Hf Hf O O O Hf Hf O Hf O Hf O O O O O Hf Hf O O O O O Hf O O O O Hf Hf O Hf O O O O O O O Hf Hf O O Mg Mg Mg O Mg Zr O O O O O Zr Mg Mg O O", "tags": "111110011001101000000000011101110111111111001001100110110110101100000001212111111121211212121212122122221121111111212222212221112212211122221222111111111111111111", "positions_angstrom": [[1.224, 9.75, 11.224], [7.31, 4.379, 11.284], [4.977, 5.723, 11.714], [0.998, 8.26, 10.71], [4.188, 0.243, 10.205], [8.188, 0.898, 6.68], [1.486, 5.811, 5.032], [4.465, 1.684, 10.951], [9.746, 6.56, 11.198], [5.612, 6.841, 7.028], [10.018, 4.666, 8.291], [8.579, 1.918, 11.224], [8.918, 8.478, 12.985], [2.063, 1.444, 7.652], [8.635, 8.942, 10.391], [3.98, 1.221, 5.703], [5.26, 0.381, 6.274], [0.76, 6.857, 7.347], [5.217, 0.581, 7.874], [10.128, 4.132, 5.784], [8.543, 2.496, 7.007], [6.962, 6.324, 7.827], [1.515, 7.2, 5.941], [6.756, 0.891, 5.868], [4.861, 9.972, 8.982], [0.867, 6.664, 10.95], [10.176, 1.828, 10.846], [5.881, 1.161, 13.438], [9.312, 0.175, 5.706], [3.423, 2.81, 10.675], [7.161, 7.067, 11.604], [1.834, 6.066, 12.028], [3.102, 7.544, 6.154], [10.471, 0.297, 11.613], [6.025, 2.13, 10.568], [1.935, 9.584, 12.725], [6.247, 9.376, 9.593], [9.15, 0.788, 15.711], [1.714, 10.479, 9.86], [10.299, 1.555, 9.234], [6.456, 5.763, 9.294], [7.19, 2.787, 11.472], [1.259, 4.335, 5.745], [4.125, 8.691, 8.289], [1.386, 5.78, 9.663], [7.865, 5.227, 6.961], [2.407, 1.551, 6.021], [4.15, 8.176, 13.403], [8.672, 7.725, 11.544], [0.943, 5.465, 8.168], [9.067, 4.085, 7.04], [7.727, 9.145, 9.01], [6.878, 2.424, 13.029], [0.387, 9.993, 7.571], [2.728, 8.611, 14.03], [6.949, 7.468, 14.816], [1.448, 0.438, 5.325], [6.724, 10.288, 13.137], [2.637, 4.179, 13.479], [7.754, 7.709, 8.259], [0.59, 2.935, 11.425], [8.077, 10.421, 8.026], [6.364, 5.695, 10.949], [1.502, 3.662, 14.462], [0.643, 8.482, 5.388], [5.111, 9.277, 5.949], [0.287, 9.986, 5.947], [4.492, 8.036, 6.832], [2.027, 2.975, 5.288], [0.948, 0.635, 8.572], [1.867, 4.512, 7.248], [10.417, 3.526, 14.102], [8.556, 9.738, 21.43], [4.533, 1.234, 12.543], [4.675, 9.731, 22.916], [6.185, 3.326, 18.538], [9.97, 1.032, 18.867], [8.208, 9.999, 16.012], [5.595, 8.354, 17.146], [8.907, 8.026, 15.288], [6.213, 5.91, 18.534], [4.536, 8.133, 18.857], [0.721, 0.976, 22.527], [2.392, 2.711, 17.13], [7.441, 0.989, 21.147], [0.811, 6.521, 18.33], [3.676, 6.308, 19.389], [5.973, 0.984, 22.54], [6.255, 6.645, 16.533], [3.313, 6.222, 21.436], [2.926, 8.098, 17.399], [1.866, 9.724, 22.954], [8.918, 6.108, 19.362], [4.675, 6.226, 22.918], [1.373, 4.528, 15.874], [1.868, 6.221, 22.955], [0.889, 2.581, 18.655], [7.121, 6.238, 22.968], [1.87, 2.723, 22.954], [0.081, 8.438, 16.611], [4.725, 4.482, 20.953], [0.724, 7.975, 22.531], [4.722, 0.979, 20.955], [0.722, 4.474, 22.53], [4.488, 4.552, 18.652], [6.143, 0.942, 17.533], [4.678, 2.734, 22.91], [7.283, 4.566, 16.413], [9.305, 4.283, 15.572], [9.784, 7.987, 18.542], [9.647, 4.382, 17.532], [4.644, 0.811, 18.876], [9.407, 6.134, 15.049], [0.463, 4.635, 19.018], [9.968, 0.988, 20.943], [3.662, 2.68, 19.315], [9.973, 7.983, 20.948], [4.726, 7.974, 20.958], [9.926, 9.738, 22.901], [5.972, 4.484, 22.542], [8.559, 6.238, 21.436], [5.808, 9.67, 19.285], [7.444, 7.986, 21.15], [7.121, 2.735, 22.962], [7.118, 9.735, 22.96], [0.623, 9.755, 18.864], [7.772, 4.528, 18.55], [8.19, 7.577, 17.204], [2.195, 0.974, 21.139], [9.927, 6.232, 22.909], [8.726, 2.718, 19.32], [8.557, 2.738, 21.432], [3.311, 9.725, 21.437], [3.33, 9.726, 19.303], [6.194, 2.55, 16.448], [10.362, 0.857, 16.834], [9.97, 4.486, 20.947], [2.199, 7.973, 21.146], [7.443, 4.491, 21.152], [2.195, 4.474, 21.141], [2.373, 4.578, 18.117], [9.929, 2.734, 22.903], [5.974, 7.981, 22.545], [3.311, 2.726, 21.432], [2.259, 7.172, 14.698], [3.033, 0.839, 17.416], [8.694, 10.499, 12.695], [7.079, 9.661, 17.73], [2.188, 3.982, 11.504], [9.834, 0.519, 14.267], [3.496, 6.073, 13.007], [2.311, 6.31, 16.68], [5.525, 1.469, 14.96], [4.311, 5.888, 16.674], [2.337, 9.754, 15.13], [8.662, 9.808, 19.1], [1.918, 2.199, 15.135], [1.805, 9.692, 17.249], [1.313, 0.612, 14.114], [6.114, 8.357, 13.227], [8.329, 2.226, 15.845], [4.304, 3.281, 16.812]]}, "structure_after_r2SCAN": {"cell_angstrom": [10.5, 10.5, 28.0], "elements": "Si O O O O Si O Si O O O O O O O O Si O O O O Si Si O Si Si Si Si O O O O O O O O O Si O O O Si Si O O O Si O Si Si Si Si O O Si O O O O O O O Si Si O O Si Si O Si O O Hf O O O Hf O O Hf O Hf Hf Hf O O O Hf Hf Hf O O O O O O O O O O O Hf O Hf Hf O O O Hf Hf O Hf O Hf O O O O O Hf Hf O O O O O Hf O O O O Hf Hf O Hf O O O O O O O Hf Hf O O Mg Mg Mg O Mg Zr O O O O O Zr Mg Mg O O", "tags": "111110011001101000000000011101110111111111001001100110110110101100000001212111111121211212121212122122221121111111212222212221112212211122221222111111111111111111", "positions_angstrom": [[1.238, 9.745, 11.122], [7.383, 4.416, 11.265], [5.03, 5.736, 11.679], [0.954, 8.282, 10.558], [4.22, 0.262, 10.204], [8.188, 0.898, 6.68], [1.486, 5.811, 5.032], [4.513, 1.745, 10.86], [9.761, 6.551, 11.11], [5.612, 6.841, 7.028], [10.018, 4.666, 8.291], [8.638, 1.961, 11.203], [9.029, 8.522, 12.864], [2.063, 1.444, 7.652], [8.662, 8.976, 10.342], [3.98, 1.221, 5.703], [5.26, 0.381, 6.274], [0.76, 6.857, 7.347], [5.217, 0.581, 7.874], [10.128, 4.132, 5.784], [8.543, 2.496, 7.007], [6.962, 6.324, 7.827], [1.515, 7.2, 5.941], [6.756, 0.891, 5.868], [4.861, 9.972, 8.982], [0.879, 6.7, 10.894], [10.227, 1.871, 10.788], [5.905, 1.17, 13.319], [9.312, 0.175, 5.706], [3.501, 2.872, 10.488], [7.21, 7.096, 11.532], [1.871, 6.192, 11.982], [3.102, 7.544, 6.154], [10.525, 0.33, 11.512], [6.091, 2.162, 10.503], [1.97, 9.548, 12.584], [6.247, 9.365, 9.584], [9.24, 0.85, 15.492], [1.779, 10.493, 9.803], [10.288, 1.561, 9.183], [6.467, 5.742, 9.274], [7.238, 2.822, 11.427], [1.259, 4.335, 5.745], [4.125, 8.691, 8.289], [1.424, 5.749, 9.657], [7.865, 5.227, 6.961], [2.407, 1.551, 6.021], [4.218, 8.225, 13.262], [8.72, 7.742, 11.463], [0.943, 5.465, 8.168], [9.067, 4.085, 7.04], [7.723, 9.15, 8.99], [6.894, 2.464, 12.974], [0.387, 9.993, 7.571], [2.792, 8.641, 13.876], [7.067, 7.516, 14.588], [1.448, 0.438, 5.325], [6.754, 10.326, 12.926], [2.736, 4.215, 13.257], [7.754, 7.709, 8.259], [0.685, 2.978, 11.28], [8.077, 10.421, 8.026], [6.414, 5.71, 10.92], [1.594, 3.698, 14.228], [0.643, 8.482, 5.388], [5.111, 9.277, 5.949], [0.287, 9.986, 5.947], [4.492, 8.036, 6.832], [2.027, 2.975, 5.288], [0.948, 0.635, 8.572], [1.867, 4.512, 7.248], [10.512, 3.575, 13.866], [8.686, 9.807, 21.166], [4.54, 1.34, 12.462], [4.805, 9.8, 22.652], [6.317, 3.41, 18.28], [10.073, 1.103, 18.613], [8.302, 10.06, 15.791], [5.71, 8.417, 16.877], [9.029, 8.095, 15.086], [6.329, 5.99, 18.297], [4.665, 8.184, 18.59], [0.851, 1.045, 22.263], [2.523, 2.776, 16.873], [7.57, 1.058, 20.883], [0.929, 6.573, 18.1], [3.78, 6.373, 19.123], [6.102, 1.053, 22.276], [6.37, 6.7, 16.282], [3.443, 6.291, 21.172], [3.052, 8.155, 17.159], [1.996, 9.793, 22.69], [9.036, 6.18, 19.11], [4.805, 6.294, 22.654], [1.478, 4.56, 15.641], [1.997, 6.29, 22.69], [1.016, 2.636, 18.394], [7.25, 6.306, 22.704], [2.0, 2.792, 22.69], [0.188, 8.51, 16.402], [4.855, 4.55, 20.688], [0.853, 8.043, 22.267], [4.851, 1.048, 20.691], [0.852, 4.543, 22.266], [4.615, 4.614, 18.395], [6.314, 1.046, 17.347], [4.808, 2.802, 22.645], [7.4, 4.645, 16.15], [9.428, 4.372, 15.331], [9.892, 8.049, 18.302], [9.768, 4.461, 17.284], [4.769, 0.879, 18.616], [9.544, 6.213, 14.809], [0.592, 4.673, 18.772], [10.098, 1.057, 20.679], [3.784, 2.745, 19.058], [10.102, 8.052, 20.683], [4.855, 8.042, 20.694], [10.055, 9.806, 22.637], [6.102, 4.553, 22.278], [8.688, 6.306, 21.172], [5.916, 9.727, 19.033], [7.573, 8.055, 20.886], [7.251, 2.804, 22.698], [7.248, 9.804, 22.695], [0.735, 9.837, 18.645], [7.894, 4.614, 18.295], [8.301, 7.621, 16.982], [2.324, 1.043, 20.875], [10.056, 6.301, 22.645], [8.859, 2.797, 19.06], [8.686, 2.807, 21.167], [3.441, 9.794, 21.173], [3.442, 9.788, 19.034], [6.323, 2.611, 16.201], [10.467, 0.92, 16.592], [10.1, 4.555, 20.682], [2.328, 8.041, 20.882], [7.573, 4.56, 20.888], [2.324, 4.542, 20.877], [2.498, 4.635, 17.864], [10.058, 2.803, 22.639], [6.104, 8.05, 22.281], [3.441, 2.794, 21.168], [2.335, 7.199, 14.537], [3.174, 0.908, 17.16], [8.726, 10.531, 12.525], [7.18, 9.727, 17.485], [2.269, 4.071, 11.294], [9.913, 0.562, 14.053], [3.546, 6.104, 12.93], [2.421, 6.361, 16.5], [5.587, 1.376, 14.859], [4.433, 5.951, 16.423], [2.404, 9.798, 14.952], [8.773, 9.874, 18.848], [2.019, 2.238, 14.891], [1.949, 9.767, 17.073], [1.387, 0.645, 13.925], [6.151, 8.404, 13.067], [8.427, 2.286, 15.616], [4.431, 3.348, 16.562]]}, "run_times": ["melt and quench of 2 cells with the learned potential PET-MAD, 64 runs (162 atoms): 2,016 to 4,498 s each on 4 vCPUs (AMD EPYC, Intel Xeon).", "r²SCAN relaxation, 128 runs (162 atoms): 100 to 1,011 s each on 16 vCPUs (AMD EPYC, Intel Xeon).", "HSE06 single point, 4 runs (162 atoms): 415 to 846 s each on 16 vCPUs (AMD EPYC, Intel Xeon)."]}